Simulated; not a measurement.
{"formula": "Ag2Ga3Al", "space_group": "C2/m", "property": "relaxed structure and formation energy", "method": {"name": "r²SCAN", "program": "dft", "known_error": "On alloys and other crystals with few anions or none in our tests, it missed measured formation enthalpies by 0.05 eV per atom and volumes by 1.5% on average. Its competing phases and elements may have used any of our builds. Put on one zero, their energies agreed within 0.13 meV per atom in nine of ten, but about one magnetic run in fifty ended in another state."}, "notes": ["DFT took every step of the relaxation. No distortion of lower symmetry was looked for, except any that an order of spins or orbitals brings, so the crystal may be unstable against one.", "The hull is built from a list of measured and predicted phases of these elements, in the same method. Most of those were relaxed by a learned potential and then loosely by DFT, which in a few left the potential's cell as it was.", "In our tests the cohesive energies of 22 transition metals missed by 0.4 eV per atom on average, and a compound carries its elements' errors in proportion.", "The states at the Fermi level are averaged over about 0.1 eV.", "A label such as Ag1 counts that element's sites, in the structure's order.", "The formation energy is relative to fcc Ag, α-Ga and fcc Al.", "Our list of phases has no other structure of this formula, so none was compared."], "structure": {"cell": {"a": 19.853, "b": 3.373, "c": 6.651, "beta": 104.65}, "sites": [["Ag", "4i", 0.0743, 0, -0.001], ["Ag", "4i", 0.3081, 0, 1.0036], ["Ga", "4i", 0.0313, 0, 0.3441], ["Ga", "4i", 0.2523, 0, 0.3328], ["Ga", "4i", 0.4145, 0, 0.3348], ["Al", "4i", 0.3596, 0, 0.6652]], "relaxed_in": "r²SCAN", "before_relaxation": {"source": "a calculated one from the Alexandria database", "space_group": "C2/m", "cell": {"a": 20.412, "b": 3.213, "c": 6.969, "beta": 105.23}, "sites": [["Ag", "4i", 0.0725, 0, 0.0045], ["Ag", "4i", 0.3085, 0, 0.9978], ["Ga", "4i", 0.0285, 0, 0.3402], ["Ga", "4i", 0.2588, 0, 0.3328], ["Ga", "4i", 0.4082, 0, 0.3363], ["Al", "4i", 0.3569, 0, 0.6696]]}}, "values": {"formation_energy_eV_per_atom": 0.072, "energy_above_hull_meV_per_atom": 100, "cohesive_energy_eV_per_atom": 2.9, "band_gap_eV": 0.0, "states_at_fermi_level_per_eV_per_atom": 0.25, "unenhanced_sommerfeld_coefficient_mJ_per_K2_per_mol_of_atoms": 0.58, "density_g_per_cm3": 6.97, "volume_Å3_per_atom": 17.95, "magnetic_order": "none", "dimensions_of_bonding": 3, "is_polar": false, "nearest_neighbours_Å": {"Ag–Ga": 2.64, "Ga–Al": 2.65}, "neighbours": {"Ag1": "4 Ga (1 at 2.64, 1 at 2.68 and 2 at 2.84 Å), 2 Al at 2.84 Å and 5 Ag (2 at 2.88, 1 at 2.95 and 2 at 3.37 Å)", "Ag2": "4 Ga (1 at 2.64, 1 at 2.69 and 2 at 2.82 Å), 1 Al at 2.70 Å and 6 Ag (2 at 2.85, 2 at 2.88 and 2 at 3.37 Å)", "Ga1": "2 Ag at 2.64 and 2.68 Å, 5 Ga (1 at 2.67, 2 at 2.72 and 2 at 2.85 Å) and 2 Al at 2.76 Å", "Ga2": "3 Al (1 at 2.65 and 2 at 2.79 Å), 3 Ag (1 at 2.69 and 2 at 2.82 Å) and 3 Ga (2 at 2.81 and 1 at 3.22 Å)", "Ga3": "3 Ag (1 at 2.64 and 2 at 2.84 Å), 1 Al at 2.69 Å and 5 Ga (2 at 2.72, 2 at 2.85 and 1 at 3.22 Å)", "Al": "6 Ga at 2.65 to 2.79 Å and 3 Ag (1 at 2.70 and 2 at 2.84 Å)"}, "shortest_distances_of_other_pairs_Å": {"Al–Al": 3.37}, "lowest_mixture_of_other_formulas": [{"formula": "Ga", "share_of_atoms": 0.5}, {"formula": "Ag3Al", "space_group": "R3", "share_of_atoms": 0.333, "formation_energy_eV_per_atom": -0.064, "structure_is_from": "the Materials Project"}, {"formula": "AgAl", "space_group": "Pmmn", "share_of_atoms": 0.167, "formation_energy_eV_per_atom": -0.043, "structure_is_from": "Alexandria"}], "energy_above_that_mixture_meV_per_atom": 100}, "notes_on_the_results": {"notes": ["No lower state came from starting with parallel spins."]}, "run_times": {"relaxation_and_ground_state": ["The learned potential PET-MAD, first guess at the structure, which DFT may not use (12 atoms): 10 s on 4 vCPUs (Intel Xeon).", "r²SCAN single point, 4 runs (12 atoms): from 10 s (160 k-points, light settings) to 17 s (48 k-points, spin-polarised) on 4 vCPUs, summing to 55 s.", "r²SCAN single point, 6 runs (12 atoms): from 5 s (160 k-points, spin-polarised, light settings) to 18 s (480 k-points) on 16 vCPUs, summing to 72 s.", "r²SCAN relaxation, 6 runs (12 atoms): from 16 s (80 k-points, 7 steps) to 42 s (480 k-points, 7 steps) on 16 vCPUs (Intel Xeon), summing to 2.5 min.", "r²SCAN single point with band energies (12 atoms, 225 k-points, bands at 315 k-points): 31 s on 16 vCPUs (Intel Xeon).", "Together these used 73 vCPU-minutes."]}}